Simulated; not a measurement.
{"material": "amorphous SiO₂/largely crystalline HfO₂ with an oxide layer of 50% B and 50% Mg", "family": "dipole layers between amorphous silica and largely crystalline hafnia", "design": {"dopant": "Mg", "codopant": "B", "share": 50}, "added_cations_1e14_per_cm2": {"B": 3.63, "Mg": 3.63}, "method": "Learned potentials made this structure. NEP89 quenched the two films, and PET-MAD relaxed them, and then, with every mass set to 25 u, melted the middle of the stack at 5000 K, held it at 3200 K for 4.5 ps, cooled it to 1400 K in 9 ps and then to 100 K, and relaxed it. r²SCAN at 500 eV (PAW, Γ point, dipole correction) then relaxed it for up to 12 steps, towards 0.12 eV/Å. Atoms tagged 0 stayed where the potentials put them, and those tagged 2 moved as one body. The undoped stacks' and crystalline oxides' values were calculated beforehand in the DFT code, with the same PAW files. A threshold shift is the vacuum step of a blank, which is the same stack with a layer of HfO₂, less this stack's.", "check_against_measurements": "This method missed its check: for six elements, differences between mean shifts were 0.32 V off, where 0.25 was allowed and predicting no change gives 0.44. That supports a large change's direction, and not its size. The other quantities are unchecked.", "limits": "There is no silicon channel, gate metal or fixed charge, and the layer was put at the interface by hand. The potentials have no explicit long-range electrostatics. PET-MAD's energies favour large dipoles more than r²SCAN's do, so it probably exaggerates differences between layers. The slab's free faces can set its gap. The melt's height is fixed by an assumed volume for each oxide, which the added thickness mostly repeats.", "note": "This is one small glass. Its step scatters from glass to glass by 0.6 to 1.2 V, depending on the layer, so only the mean of many is a prediction. A state's shares are as the DFT code divides it among the atoms, and another division would give other shares.", "zero_of_the_shifts": "The blank only adds HfO₂ to HfO₂, which should shift nothing, yet its vacuum step lies 0.26 ± 0.05 V from that of the stack with no layer, for an unknown cause. So the zero of these shifts is unsure by about that much, and those from the blank were mostly more negative than the measured ones. This layer's mean shift is negative from the blank and positive from the stack with no layer, so the calculation doesn't show which way it moves a threshold.", "threshold_shift_of_all_cells_V": {"mean": -0.23, "standard_error": 0.079, "cells": 127, "mean_from_the_stack_with_no_layer": 0.039}, "r2SCAN": {"vacuum_step_hafnia_less_silica_eV": -1.212, "slab_gap_eV": 4.22, "highest_filled_state_shares": {"O": 0.94, "Si": 0.03, "Hf": 0.0, "B": 0.0, "Mg": 0.02}, "lowest_empty_state_shares": {"O": 0.37, "Si": 0.0, "Hf": 0.62, "B": 0.0, "Mg": 0.0}, "threshold_shift_V": -0.565, "largest_force_left_eV_per_angstrom": 0.516, "dopants": {"B": {"effective_coordination_number": 3.0, "oxygen_bond_angstrom": 1.391, "share_of_its_oxygens_on_Si": 0.38, "share_of_its_oxygens_on_Hf": 0.46}, "Mg": {"effective_coordination_number": 4.51, "oxygen_bond_angstrom": 2.062, "share_of_its_oxygens_on_Si": 0.53, "share_of_its_oxygens_on_Hf": 0.53}}, "Si_O_Si_bridges": 39, "oxygens_on_one_Si": 18, "O_O_bonds": 0}, "structure_from_the_learned_potentials": {"cell_angstrom": [10.5, 10.5, 29.0], "elements": "O O Si O Si Si Si O O O O Si O O O O O O O Si O Si O Si O Si Si O O Si O Si O O O O O Si O O Si O Si Si O O Si O O O O Si Si O O O Si O Si O O O O O O O O Si O Si Si O O O O O Hf O O Hf Hf Hf O O Hf O O O O O Hf O O Hf Hf Hf Hf O O O O O Hf O Hf O O O Hf O O O O O O O Hf Hf Hf Hf Hf O Hf Hf O O O O O O Hf O O Hf O O O Hf O O Hf O O O O O B O O O O B Mg O B O Mg Mg Mg B O O", "tags": "101011100100100101101010100100100100001110111010000001001110011101100010112121111111211222211212121111211221211222221111112121111111211112211111111111111111111111", "positions_angstrom": [[3.693, 1.314, 10.151], [4.858, 1.587, 7.778], [4.804, 6.618, 9.681], [4.294, 5.002, 6.857], [1.358, 2.487, 12.362], [4.118, 1.699, 11.671], [4.697, 9.439, 15.6], [9.667, 4.363, 6.261], [8.791, 8.791, 8.404], [9.419, 0.057, 9.965], [9.619, 6.216, 7.924], [8.195, 3.984, 6.882], [3.765, 5.617, 10.488], [8.882, 0.385, 5.31], [7.023, 5.058, 6.526], [9.092, 4.606, 10.887], [2.601, 3.229, 6.045], [2.76, 1.62, 12.57], [6.512, 3.982, 10.55], [2.325, 1.642, 6.146], [7.169, 0.795, 17.493], [7.65, 1.052, 6.156], [1.536, 7.277, 16.422], [9.894, 7.629, 8.661], [5.466, 1.052, 12.23], [5.708, 5.776, 7.113], [1.197, 8.036, 6.385], [8.766, 4.527, 13.641], [0.794, 8.129, 7.982], [0.125, 5.529, 6.831], [5.636, 7.382, 10.822], [8.999, 10.402, 8.41], [2.305, 1.253, 7.749], [3.546, 5.213, 13.179], [0.942, 1.291, 5.403], [7.701, 0.554, 7.708], [5.988, 5.991, 8.701], [3.509, 1.893, 8.656], [7.191, 8.985, 12.04], [8.468, 9.456, 14.507], [3.336, 4.647, 11.712], [0.524, 9.231, 5.532], [6.529, 7.484, 12.185], [1.778, 8.848, 16.054], [1.922, 3.862, 11.647], [8.339, 3.732, 8.479], [9.785, 8.53, 14.415], [3.242, 3.494, 8.665], [4.696, 9.592, 7.222], [5.389, 7.23, 6.452], [7.774, 2.646, 6.103], [4.857, 0.524, 6.52], [4.173, 8.086, 7.129], [7.921, 6.547, 12.187], [3.883, 7.493, 8.623], [3.593, 0.827, 5.537], [8.045, 3.716, 10.063], [5.81, 7.061, 13.517], [9.088, 5.41, 12.286], [1.544, 5.079, 7.491], [6.196, 0.616, 5.622], [0.43, 1.808, 11.202], [4.487, 3.369, 11.586], [9.958, 7.544, 10.234], [0.556, 6.672, 5.764], [8.895, 0.425, 12.352], [10.219, 8.324, 12.851], [10.387, 0.167, 5.89], [2.803, 8.039, 6.269], [2.924, 4.26, 7.26], [9.437, 1.231, 11.098], [10.269, 0.291, 7.5], [5.056, 3.062, 20.395], [8.591, 0.997, 20.806], [6.113, 4.69, 21.867], [3.541, 5.398, 18.781], [1.838, 6.436, 22.843], [5.072, 6.478, 20.466], [9.547, 7.085, 15.059], [10.405, 5.768, 16.289], [5.578, 10.282, 18.231], [1.376, 3.206, 19.134], [9.893, 3.332, 18.67], [8.542, 8.149, 20.886], [9.523, 1.188, 22.621], [7.891, 1.492, 14.655], [3.649, 5.254, 16.408], [6.112, 1.19, 21.874], [8.309, 2.937, 22.968], [3.168, 8.188, 22.805], [7.001, 6.442, 21.248], [0.441, 9.367, 15.228], [8.983, 4.32, 16.364], [1.838, 9.934, 22.847], [4.063, 8.167, 20.971], [7.002, 2.939, 21.249], [1.608, 6.459, 19.181], [8.307, 6.432, 22.964], [2.662, 6.504, 21.031], [1.9, 9.85, 17.285], [9.557, 9.987, 18.108], [9.708, 6.282, 18.151], [9.525, 4.688, 22.608], [6.284, 4.345, 17.887], [8.526, 0.035, 16.272], [3.164, 1.186, 22.794], [0.087, 2.93, 21.905], [2.94, 8.231, 19.209], [7.002, 9.94, 21.252], [8.435, 4.692, 20.804], [1.098, 4.829, 20.17], [8.307, 9.934, 22.974], [0.086, 6.435, 21.908], [0.086, 9.934, 21.916], [6.111, 8.19, 21.875], [0.798, 4.683, 23.681], [4.115, 4.782, 20.985], [4.144, 1.23, 20.976], [7.013, 0.16, 13.229], [8.166, 4.635, 18.529], [9.336, 2.902, 14.877], [7.171, 9.442, 19.291], [9.524, 8.188, 22.617], [8.795, 8.093, 18.838], [3.166, 4.69, 22.793], [1.479, 4.992, 17.653], [7.545, 2.73, 19.32], [2.557, 10.112, 20.926], [7.397, 6.506, 19.182], [1.151, 4.928, 14.98], [2.687, 6.038, 14.732], [5.033, 9.899, 20.39], [0.798, 1.188, 23.69], [9.15, 1.48, 18.818], [7.867, 8.439, 16.902], [3.248, 8.749, 15.259], [6.658, 6.466, 16.119], [1.837, 2.935, 22.841], [0.797, 8.182, 23.688], [4.548, 0.201, 16.546], [1.407, 9.775, 19.173], [0.7, 1.228, 19.345], [0.345, 8.124, 19.457], [2.626, 2.829, 20.876], [1.755, 7.326, 13.461], [5.495, 8.424, 16.77], [0.589, 7.17, 12.845], [9.657, 1.638, 16.556], [8.298, 2.21, 10.565], [6.258, 4.184, 12.984], [5.704, 9.744, 14.413], [2.952, 4.69, 17.563], [5.226, 5.89, 17.496], [0.424, 2.544, 13.679], [6.761, 7.734, 16.509], [0.087, 5.992, 12.432], [9.08, 8.859, 11.285], [6.88, 5.586, 14.234], [4.984, 2.95, 18.305], [5.922, 3.876, 11.787], [3.036, 3.278, 17.84], [4.4, 1.193, 18.911]]}, "structure_after_r2SCAN": {"cell_angstrom": [10.5, 10.5, 29.0], "elements": "O O Si O Si Si Si O O O O Si O O O O O O O Si O Si O Si O Si Si O O Si O Si O O O O O Si O O Si O Si Si O O Si O O O O Si Si O O O Si O Si O O O O O O O O Si O Si Si O O O O O Hf O O Hf Hf Hf O O Hf O O O O O Hf O O Hf Hf Hf Hf O O O O O Hf O Hf O O O Hf O O O O O O O Hf Hf Hf Hf Hf O Hf Hf O O O O O O Hf O O Hf O O O Hf O O Hf O O O O O B O O O O B Mg O B O Mg Mg Mg B O O", "tags": "101011100100100101101010100100100100001110111010000001001110011101100010112121111111211222211212121111211221211222221111112121111111211112211111111111111111111111", "positions_angstrom": [[3.697, 1.324, 10.162], [4.858, 1.587, 7.778], [4.818, 6.645, 9.662], [4.294, 5.002, 6.857], [1.462, 2.562, 12.402], [4.167, 1.757, 11.662], [4.958, 9.487, 15.615], [9.667, 4.363, 6.261], [8.791, 8.791, 8.404], [9.413, 0.191, 9.925], [9.619, 6.216, 7.924], [8.195, 3.984, 6.882], [3.766, 5.623, 10.366], [8.882, 0.385, 5.31], [7.023, 5.058, 6.526], [8.901, 5.041, 10.798], [2.601, 3.229, 6.045], [2.872, 1.736, 12.646], [6.522, 3.871, 10.439], [2.325, 1.642, 6.146], [6.883, 1.224, 17.298], [7.65, 1.052, 6.156], [1.743, 7.873, 16.766], [9.894, 7.629, 8.661], [5.537, 1.165, 12.227], [5.708, 5.776, 7.113], [1.197, 8.036, 6.385], [8.778, 4.746, 13.553], [0.794, 8.129, 7.982], [0.125, 5.529, 6.831], [5.624, 7.433, 10.815], [8.999, 10.402, 8.41], [2.305, 1.253, 7.749], [3.714, 5.263, 13.001], [0.942, 1.291, 5.403], [7.701, 0.554, 7.708], [5.988, 5.991, 8.701], [3.509, 1.893, 8.656], [7.106, 9.158, 12.076], [8.821, 9.918, 14.531], [3.362, 4.669, 11.595], [0.524, 9.231, 5.532], [6.403, 7.692, 12.221], [2.062, 9.269, 16.01], [1.944, 3.905, 11.58], [8.339, 3.732, 8.479], [10.108, 8.963, 14.344], [3.242, 3.494, 8.665], [4.696, 9.592, 7.222], [5.389, 7.23, 6.452], [7.774, 2.646, 6.103], [4.857, 0.524, 6.52], [4.173, 8.086, 7.129], [7.823, 6.797, 12.409], [3.883, 7.493, 8.623], [3.593, 0.827, 5.537], [8.098, 3.869, 10.063], [5.526, 7.255, 13.497], [9.064, 5.71, 12.259], [1.544, 5.079, 7.491], [6.196, 0.616, 5.622], [0.62, 1.707, 11.296], [4.517, 3.409, 11.497], [9.923, 7.635, 10.244], [0.556, 6.672, 5.764], [8.937, 0.468, 12.264], [10.37, 8.6, 12.756], [10.387, 0.167, 5.89], [2.803, 8.039, 6.269], [2.924, 4.26, 7.26], [9.586, 1.314, 11.093], [10.269, 0.291, 7.5], [5.51, 3.634, 20.164], [9.026, 1.547, 20.652], [6.544, 5.286, 21.702], [3.969, 6.131, 18.484], [2.27, 7.032, 22.679], [5.495, 7.047, 20.332], [9.935, 7.557, 15.073], [10.871, 6.213, 16.172], [5.546, 10.526, 18.255], [1.9, 3.806, 18.929], [10.405, 3.913, 18.513], [8.987, 8.75, 20.702], [9.955, 1.783, 22.457], [7.945, 1.868, 14.536], [4.073, 5.811, 16.107], [6.543, 1.785, 21.709], [8.741, 3.533, 22.803], [3.599, 8.784, 22.64], [7.432, 7.038, 21.084], [0.957, 9.676, 14.899], [9.416, 4.784, 16.228], [2.27, 10.529, 22.682], [4.545, 8.75, 20.884], [7.433, 3.534, 21.084], [2.078, 7.077, 18.87], [8.739, 7.028, 22.799], [3.07, 7.193, 20.807], [2.113, 10.479, 17.037], [9.628, 10.561, 17.964], [10.134, 6.794, 18.074], [9.957, 5.284, 22.444], [6.723, 4.85, 17.708], [8.398, 0.493, 16.296], [3.595, 1.782, 22.63], [0.518, 3.526, 21.74], [3.708, 9.059, 18.925], [7.433, 10.536, 21.087], [8.869, 5.252, 20.648], [1.639, 5.448, 19.926], [8.738, 10.53, 22.81], [0.517, 7.031, 21.743], [0.517, 10.529, 21.752], [6.542, 8.785, 21.711], [1.23, 5.279, 23.517], [4.522, 5.365, 20.782], [4.565, 1.857, 20.86], [7.14, 0.414, 13.228], [8.614, 5.172, 18.36], [9.426, 3.262, 14.827], [7.368, 9.866, 19.149], [9.955, 8.784, 22.452], [9.203, 8.623, 18.675], [3.597, 5.285, 22.629], [1.952, 5.429, 17.432], [8.025, 3.256, 19.147], [2.998, 10.67, 20.829], [7.812, 7.034, 19.035], [1.642, 5.654, 14.815], [3.241, 6.602, 14.296], [5.436, 10.543, 20.438], [1.23, 1.784, 23.526], [9.686, 2.049, 18.699], [8.12, 8.851, 16.794], [3.498, 8.834, 15.164], [7.181, 6.817, 15.794], [2.269, 3.531, 22.677], [1.228, 8.778, 23.524], [4.607, 0.208, 16.525], [2.035, 10.392, 19.003], [1.193, 1.783, 19.146], [0.88, 8.816, 19.25], [3.072, 3.459, 20.737], [2.015, 7.55, 12.964], [5.773, 8.462, 16.7], [0.724, 7.426, 12.663], [9.574, 2.12, 16.555], [8.634, 2.521, 10.74], [6.294, 4.396, 12.811], [6.049, 9.904, 14.534], [3.438, 5.264, 17.302], [5.62, 6.376, 17.27], [0.524, 2.799, 13.694], [7.144, 8.024, 16.33], [0.07, 6.253, 12.426], [9.051, 8.983, 11.307], [6.896, 5.783, 14.096], [5.569, 3.254, 18.075], [5.938, 3.932, 11.672], [3.649, 3.898, 17.709], [4.474, 1.614, 18.803]]}, "run_times": ["melt and quench of 2 cells with the learned potential PET-MAD, 64 runs (162 atoms): 2,674 to 4,575 s each on 4 vCPUs (AMD EPYC, Intel Xeon).", "r²SCAN relaxation, 128 runs (162 atoms): 99 to 1,332 s each on 16 vCPUs (AMD EPYC, Intel Xeon).", "HSE06 single point, 4 runs (162 atoms): 365 to 832 s each on 16 vCPUs (AMD EPYC, Intel Xeon)."]}